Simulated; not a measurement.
{"formula": "Hf2Al3Ge2", "space_group": "C2/m", "property": "orbital make-up of the electronic states", "method": {"name": "r²SCAN, with Löwdin's projections of the states", "program": "our DFT code", "known_error": "In our tests on 61 crystals, our DFT code and VASP agreed within 0.05 eV on a centre and 1 point on a share nine times in ten, but another choice of orbitals often changes a share by 10 to 60% of itself, and typically moves a centre by 0.1 eV, or by 0.3 for an early metal's d and 0.7 for a metal's p."}, "notes": ["Our DFT code projects the states on free atoms' orbitals, made orthogonal by Löwdin's method, and our own script averages over energy, so counts and shares are approximate.", "A shell's centre is the mean energy of the middle 80% of its filled states, over all its element's atoms, and its marks are the means around their 10% and 90% points. Its count includes its share of the bonds, so a formally empty shell has one too.", "Energies are from the Fermi level, and states are counted down to −17 eV. A shell may have gaps between its marks, so its centre is a mean and needn't be a level. Weight in a distant band can pull a mark far out, and the centre too.", "Densities of states are of both spins, and are converged to about 5%, except beside narrow peaks and in dips. Those at the Fermi level are averaged over about 0.1 eV, so beside a steep edge they take in its tail.", "The rest of the states lies in shells that aren't named, such as most elements' outer s, or in no orbital, as between the atoms. Most metals' empty p shells aren't projected on, so their neighbours' counts and shares take in part of that weight.", "These states are calculated without spin–orbit coupling, which would split Hf 5d."], "structure": {"cell": {"a": 9.801, "b": 3.813, "c": 6.451, "beta": 92.06}, "sites": [["Hf", "4i", 0.4204, 0, 0.2897], ["Al", "2a", 0, 0, 0], ["Al", "4i", 0.2918, 0, 0.8636], ["Ge", "4i", 0.1347, 0, 0.3916]], "relaxed_in": "r²SCAN", "starting_structure": "a calculated one from the Alexandria database"}, "values": {"filled_shells": {"Hf 5d": {"electrons_per_atom": 3.3, "centre_eV": -2.49, "lower_mark_eV": -6.9, "upper_mark_eV": -0.5}, "Al 3p": {"electrons_per_atom": 2.0, "centre_eV": -4.28, "lower_mark_eV": -9.5, "upper_mark_eV": -1.2}, "Ge 4s": {"electrons_per_atom": 1.3, "centre_eV": -8.73, "lower_mark_eV": -11.2, "upper_mark_eV": -3.4}, "Ge 4p": {"electrons_per_atom": 2.8, "centre_eV": -3.39, "lower_mark_eV": -7.3, "upper_mark_eV": -1.0}}, "states_at_the_fermi_level_per_eV_per_atom": 0.37, "mean_states_per_eV_per_atom_in_ranges_from_the_fermi_level": {"−1.5 to 0 eV": 0.44, "−0.3 to 0 eV": 0.36, "0 to 0.3 eV": 0.3, "0 to 1.5 eV": 0.37}, "shares_at_the_fermi_level_percent": {"Hf 5d": 54, "Al 3p": 21, "Ge 4p": 13, "Ge 4s": 3, "the rest": 8}, "states_at_the_fermi_level_per_eV_per_atom_of_its_element": {"Hf 5d": 0.71, "Al 3p": 0.19, "Ge 4s": 0.042, "Ge 4p": 0.17}}, "ground_state": {"method": "r²SCAN", "program": "our DFT code", "energy_above_hull_meV_per_atom": 99, "magnetic_order": "none"}, "notes_on_the_results": {"notes": ["Within 1.5 eV of the Fermi level the density of states, per eV and atom and averaged over about 0.1 eV, is highest (0.68) at −1.15 eV. Within 1.5 eV of the Fermi level it is lowest (0.28) at +0.20 eV."]}, "run_times": {"this_property": ["Our DFT code, r²SCAN single point with density of states (7 atoms, 600 k-points, 3,610-point k-mesh for the density of states): 65 s on 16 vCPUs (Intel Xeon)."]}}